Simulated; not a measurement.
{"formula": "YNiBi", "space_group": "F-43m", "property": "orbital make-up of the electronic states", "method": {"name": "r²SCAN, with Löwdin's projections of the states", "program": "our DFT code", "known_error": "In our tests on 61 crystals, our DFT code and VASP agreed within 0.05 eV on a centre and 1 point on a share nine times in ten, but another choice of orbitals often changes a share by 10 to 60% of itself, and typically moves a centre by 0.1 eV, or by 0.3 for an early metal's d and 0.7 for a metal's p."}, "notes": ["Our DFT code projects the states on free atoms' orbitals, made orthogonal by Löwdin's method, and our own script averages over energy, so counts and shares are approximate.", "A shell's centre is the mean energy of the middle 80% of its filled states, over all its element's atoms, and its marks are the means around their 10% and 90% points. Its count includes its share of the bonds, so a formally empty shell has one too.", "Energies are from the valence-band top, and states are counted down to −12 eV, or −17 for Y 4d, Bi 6s and Bi 6p. A shell may have gaps between its marks, so its centre is a mean and needn't be a level. Weight in a distant band can pull a mark far out, and the centre too.", "The shares of the highest filled and the lowest empty state are means over any states that are degenerate with them. Those within 0.3 eV can differ, since a flatter band nearby can outweigh that state.", "The rest of the states lies in shells that aren't named, such as most elements' outer s, or in no orbital, as between the atoms. Most metals' empty p shells aren't projected on, so their neighbours' counts and shares take in part of that weight.", "The d shell of Y is wide enough to take in part of the neighbours' states, so its weight in the filled states can be too high.", "These states are calculated without spin–orbit coupling, which would split Bi 6p, and could mix or swap the make-up of the band edges.", "The remaining notes are on the crystal's structure and ground state.", "The ground state's two gaps alone don't show whether spin–orbit coupling has inverted the bands.", "Without spin–orbit coupling, the gap in r²SCAN of a compound of Pb, Bi or Po can be far wider than the real one, as it is in PbTe and Bi₂Te₃."], "structure": {"cell": {"a": 6.449}, "sites": [["Y", "4a", 0, 0, 0], ["Ni", "4c", 0.25, 0.25, 0.25], ["Bi", "4b", 0.5, 0.5, 0.5]], "relaxed_in": "r²SCAN", "starting_structure": "a calculated one from the Materials Project"}, "values": {"filled_shells": {"Y 4d": {"electrons_per_atom": 2.2, "centre_eV": -2.51, "lower_mark_eV": null, "upper_mark_eV": -0.8}, "Ni 3d": {"electrons_per_atom": 9.0, "centre_eV": -1.78, "lower_mark_eV": -2.9, "upper_mark_eV": -1.1}, "Bi 6s": {"electrons_per_atom": 1.6, "centre_eV": -11.51, "lower_mark_eV": -11.9, "upper_mark_eV": -9.9}, "Bi 6p": {"electrons_per_atom": 3.7, "centre_eV": -3.25, "lower_mark_eV": -4.9, "upper_mark_eV": -1.1}}, "shares_within_0.3_eV_of_the_valence_band_top_percent": {"Y 4d": 60, "Bi 6p": 21, "Ni 3d": 12, "the rest": 7}, "shares_within_0.3_eV_of_the_conduction_band_bottom_percent": {"Y 4d": 45, "Ni 3d": 36, "Bi 6p": 13, "the rest": 6}, "shares_of_the_highest_filled_state_percent": {"Y 4d": 72, "Bi 6p": 17, "Ni 3d": 3, "the rest": 8}, "shares_of_the_lowest_empty_state_percent": {"Ni 3d": 43, "Y 4d": 42, "Bi 6p": 12, "the rest": 3}}, "ground_state": {"method": "r²SCAN", "program": "our DFT code", "energy_above_hull_meV_per_atom": 0, "magnetic_order": "none"}, "notes_on_the_results": {"notes": ["Part of Y 4d lies far down, among the s bands, which pull its lower mark down to −7.4 eV, so that isn't given as a value."]}, "run_times": {"this_property": ["Our DFT code, r²SCAN single point with density of states (3 atoms, 8×8×8 k-mesh, 15×15×15 k-mesh for the density of states): 6 s on 4 vCPUs (AMD EPYC)."]}}